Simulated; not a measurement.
{"formula": "Hf2NbSe6", "space_group": "C2/m", "property": "electric field gradients and quadrupole couplings", "method": {"name": "r²SCAN+rVV10", "program": "dft", "known_error": "In our tests on 74 crystals, none a known magnet or with a U, 83 quadrupole couplings lay typically 10% from the measured ones, but small ones can be far off, and in four salts with nearly degenerate d orbitals Fe's Mössbauer splittings were mostly 1.6 to 3 times too large."}, "notes": ["The gradients are for atoms at rest. Vzz is the tensor's principal value of largest size. A coupling is the size of eQVzz/h, for the isotope's tabulated quadrupole moment Q (Stone, IAEA, INDC(NDS)-0833, 2021). A site's number counts its element's sites in the structure's order.", "Spin–orbit coupling is left out, which can move the gradients at and beside Hf. In our tests it moved some heavy elements' by next to nothing, and Bi's in Bi₂Se₃ by over half.", "The gradients are those of the magnetic state, whose order, uneven filling of the orbitals or slight distortion can give a site a gradient or an asymmetry that the structure's symmetry forbids. Where it makes a site's atoms differ, the largest is given. An NQR line leaves out the hyperfine field of that order, which would split it."], "caution": "Some of these results are doubtful; see the notes after them.", "values": {"sites": {"Hf": {"Vzz_1e21_V_per_m2": -8.57, "asymmetry": 0.37, "isotope": "177Hf", "quadrupole_coupling_size_MHz": 698, "highest_NQR_line_MHz": 148}, "Nb": {"Vzz_1e21_V_per_m2": -6.08, "asymmetry": 0.61, "Vzz_axis": "at 58° to its shortest bond (to Se)", "isotope": "93Nb", "quadrupole_coupling_size_MHz": 47.1, "highest_NQR_line_MHz": 7.6}, "Se1": {"Vzz_1e21_V_per_m2": 2.29, "asymmetry": 0.88}, "Se2": {"Vzz_1e21_V_per_m2": 2.01, "asymmetry": 0.14}, "Se3": {"Vzz_1e21_V_per_m2": 3.02, "asymmetry": 0.78}}}, "structure": {"cell": {"a": 16.506, "b": 3.657, "c": 7.672, "beta": 106.51}, "sites": [["Hf", "4i", 0.3352, 0, 0.6693], ["Nb", "2a", 0, 0, 0], ["Se", "4i", 0.1648, 0, 0.0788], ["Se", "4i", 0.1661, 0, 0.5821], ["Se", "4i", 0.5025, 0, 0.7558]], "relaxed_in": "r²SCAN+rVV10", "starting_structure": "a calculated one from the Alexandria database"}, "ground_state": {"method": "r²SCAN+rVV10", "program": "dft", "energy_above_hull_meV_per_atom": 59, "magnetic_order": "antiferromagnetic", "kind_of_order_is_decided_in_this_method": false}, "notes_on_the_results": {"notes": ["By Löwdin's projections, Nb's d orbitals hold 3.93 electrons, and dxy + dx²−y² − (dxz + dyz)/2 − dz² is −0.13, with z along the axis of Vzz. These counts move charge from anions to cations, so they compare only between sites with like neighbours, and to about 0.03 electron. A positive imbalance makes Vzz more positive, but uneven p orbitals, which aren't counted, often outweigh it.", "At Hf, Se1, Se2 and Se3, a coarser mesh of k-points may change the gradient by up to a quarter, or by 0.04 × 10²¹ V/m² where it is small.", "Where the asymmetry is near 1, Vzz's sign and axis say little.", "The remaining notes are on the crystal's structure and ground state.", "The magnetic order is undecided, since the lowest states are too close to rank with confidence. DFT often gives a metal weak moments that the real one lacks, so this one's may not be real."]}, "run_times": {"this_property": ["r²SCAN+rVV10 single point with electric field gradients, 2 runs (18 atoms, spin-polarised): 4.5 min (225 k-points) and 7.3 min (480 k-points) on 16 vCPUs (Intel Xeon).", "r²SCAN+rVV10 single point (18 atoms, 240 k-points, spin-polarised): 93 s on 16 vCPUs (AMD EPYC).", "Together these used 3.6 vCPU-hours."]}}